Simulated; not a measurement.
{"series": "on bare Al(111): SiH₄ loses one H after another, the first as it arrives from the gas", "what_changes": "the number of ligands already lost", "about": "These values are gathered from the members' own records, and the series may have further members that aren't given here. A pair of members is compared in the methods that have both. The methods disagree on it if two put it in opposite orders, each by more than any stated margin, and it's otherwise too close to tell if one is within that margin. Signs are counted likewise. A percentage is null where the mean size is within the margin. Agreement between methods doesn't show that they're right.", "quantities": [{"quantity": "the reaction energy, in eV", "methods_and_checks": [{"for": ["0"], "about": "Plane-wave PAW DFT on slabs in the DFT code, with no zero-point terms. A learned potential proposed the structures, r²SCAN+rVV10 converged them, and any other method is a single point on those. This sort of step missed our check against measurements. Against 10 barriers from the gas to the dissociation of H₂, CH₄ and NH₃ on elemental metals, derived from experiments, r²SCAN+rVV10 was off by 0.34 eV on average (55% of their mean size), and too low in 9. Of 24 differences over 0.3 eV between those cases, r²SCAN+rVV10 had the right sign in 24, and was off by 0.26 eV (35%) on average. Most of the references are for a rigid face, where ours relaxes. That of H₂ on Ru is on the way in from the gas, where ours is a later saddle. No precursor was checked. RPBE has no dispersion term, so can put a state that dispersion binds, as it does a large adsorbed molecule, far too high. The methods' agreement is therefore also counted without it."}, {"for": ["1"], "about": "Plane-wave PAW DFT on slabs in the DFT code, with no zero-point terms. A learned potential proposed the structures, r²SCAN+rVV10 converged them, and any other method is a single point on those. This sort of step hasn't been checked against measurements. Where 17 of our saddles' energies from the gas were set against experiments, mostly for small molecules on silicon and metals, r²SCAN+rVV10 was off by 0.38 eV on average (70% of their mean size), and too low in 16. On the same structures the error was 0.30 eV (55%) in rev-vdW-DF2, 0.28 eV (51%) in RPBE. RPBE has no dispersion term, so can put a state that dispersion binds, as it does a large adsorbed molecule, far too high. The methods' agreement is therefore also counted without it."}], "members": [{"member": "0", "note": "Its own record lists a doubt.", "r²SCAN+rVV10": 0.17, "rev-vdW-DF2": 0.11, "RPBE": 0.57}, {"member": "1", "note": "Its own record lists a doubt.", "r²SCAN+rVV10": 0.48, "rev-vdW-DF2": 0.49, "RPBE": 0.6}], "agreement": {"margin": 0.03, "all methods but RPBE": {"on_each_member's_sign": {"agree": 2, "disagree": 0}, "on_each_pair's_order": {"agree": 1, "disagree": 0}}, "all methods": {"on_each_member's_sign": {"agree": 2, "disagree": 0}, "on_each_pair's_order": {"agree": 0, "disagree": 0, "too_close_to_tell": 1}}, "rev-vdW-DF2 against r²SCAN+rVV10": {"on_each_member's_sign": {"agree": 2, "disagree": 0}, "on_each_pair's_order": {"agree": 1, "disagree": 0}, "mean_difference": -0.025, "mean_absolute_difference_as_percent_of_the_mean_size": 10.8, "mean_absolute_difference_in_changes_between_members_as_percent_of_their_mean_size": 22.6}, "RPBE against r²SCAN+rVV10": {"on_each_member's_sign": {"agree": 2, "disagree": 0}, "on_each_pair's_order": {"agree": 0, "disagree": 0, "too_close_to_tell": 1}, "mean_difference": 0.26, "mean_absolute_difference_as_percent_of_the_mean_size": 80.0, "mean_absolute_difference_in_changes_between_members_as_percent_of_their_mean_size": 90.3}}}]}